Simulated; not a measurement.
{"formula": "CrNiPd14", "space_group": "Amm2", "property": "magnetic ground state among collinear orders", "method": {"name": "r²SCAN", "program": "dft", "known_error": "On metals of V to Ni other than oxides and halides in our tests, it told rightly whether a magnet has a net moment or is an antiferromagnet in 82 of 96, made strong magnets' net moments 14% too large on average, and gave moments to 13 of 22 that have no magnetic order. Its competing phases and elements may have used any of our builds. Put on one zero, their energies agreed within 0.13 meV per atom in nine of ten, but about one magnetic run in fifty ended in another state."}, "notes": ["The moments are spins alone, and a site's is that within a sphere whose radius is about 0.4 of its atom's shortest bond.", "A label such as Pd1 counts that element's sites, in the structure's order.", "Moments that are too large can reverse the polarisation's sign, as they do in iron.", "r²SCAN puts the magnetic metals Cr, Fe and Co too low in energy beside many of their compounds, so one that has been made can seem unstable, most of all where that element is among its competing phases.", "In our tests r²SCAN made most magnetic metals' net moments too large, a few by over half. A weak moment can be several times too large, and even a large one may not be real."], "caution": "Some of these results are doubtful; see the notes after them.", "structure": {"cell": {"a": 8.988, "b": 5.546, "c": 9.453}, "sites": [["Cr", "2a", 0, 0, 0], ["Ni", "2a", 0, 0, 0.5052], ["Pd", "2b", 0.5, 0, 0.1522], ["Pd", "2b", 0.5, 0, 0.6519], ["Pd", "4c", 0.248, 0, 0.3236], ["Pd", "4c", 0.2493, 0, 0.8236], ["Pd", "4d", 0, 0.2496, 0.2524], ["Pd", "4e", 0.5, 0.2495, 0.4029], ["Pd", "8f", 0.2392, 0.2511, 0.0707]], "relaxed_in": "r²SCAN", "starting_structure": "a calculated one from the Alexandria database"}, "values": {"magnetic_order": "ferrimagnetic", "kind_of_order_is_decided_in_this_method": true, "net_moment_μB_per_formula_unit": 1.31, "magnetisation_T": 0.065, "site_moments_μB": {"Cr": -3.26, "Ni": 1.19, "Pd1": 0.32, "Pd2": 0.38, "Pd3": 0.25, "Pd4": 0.28, "Pd5": 0.2, "Pd6": 0.37, "Pd7": 0.26}, "spin_polarisation_at_fermi_level_percent": -73, "list_of_orders": [{"order": "the ground state's order (spins opposed in all of the Cr–Ni pairs at 2.78 Å, all at 4.66 Å and none of the Cr–Cr pairs at 8.98 Å)", "energy_meV_per_magnetic_atom": -42}, {"order": "spins opposed in none of the Cr–Ni pairs at 2.78 Å, none at 4.66 Å and all of the Cr–Cr pairs at 8.98 Å", "energy_meV_per_magnetic_atom": -2.9}, {"order": "spins opposed in all of the Cr–Ni pairs at 2.78 Å, all at 4.66 Å and all of the Cr–Cr pairs at 8.98 Å", "energy_meV_per_magnetic_atom": -1.4}, {"order": "parallel spins", "energy_meV_per_magnetic_atom": 0}]}, "ground_state": {"method": "r²SCAN", "program": "dft", "energy_above_hull_meV_per_atom": 32}, "notes_on_the_results": {"notes": ["By their coarse meshes of k-points, the list's energies can be several meV off.", "The polarisation is averaged over about 0.1 eV, and is negative since it favours the minority spin.", "Spins are opposed in all of the Cr–Ni pairs at 2.77 Å.", "This is the lowest state found from 12 collinear starts. The list's distances and energies, per Cr or Ni atom, are from rougher runs with fewer k-points, on the structure relaxed from parallel spins. With the two compared states relaxed and with the full k-points, this state lies 49 meV per Cr or Ni atom below parallel spins. The list leaves out further states, from +19.4 up."]}}